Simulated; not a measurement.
{"formula": "HfNiRhSn", "space_group": "F-43m", "property": "optical response and colour of a metal", "method": {"name": "r²SCAN", "program": "dft", "known_error": "In our tests on 21 metals, its reflectance near 633 nm missed the measured one by 4 percentage points in the median, but by 19 to 28 in copper, TiN and AuAl₂, and in an earlier test by 38 in VN."}, "notes": ["The spectrum is that of independent particles, without local fields or spin–orbit coupling. The free electrons' damping isn't calculated, but taken as 0.1 eV. The transitions between bands are smeared by 0.1 eV, and their lifetimes, which would smooth peaks and dips, are left out.", "A reflectance is a flat surface's at normal incidence, and the colour is that of its mirror reflection in daylight. They and ε are means over polarisations. The film is free-standing and has that mean ε, and the sunlight is AM1.5G. The sphere is far smaller than the wavelength, and a value for a range is a mean over photon energy. The dip is the lowest clear local minimum from 390 to 750 nm, and its place is only rough.", "The lowest plasmon is taken as the first energy at which ε₁ rises through zero with an ε₂ under 2, or under 5 if that zero is sharp. The strongest peak of energy loss can lie far higher. Over 8 eV ε₁ often grazes zero, so the plasmon can be many eV wide, and another zero could have counted. Its energy hasn't been tested against measurement."], "values": {"unscreened_plasma_energy_of_free_electrons_eV": 3.73, "lowest_plasmon_eV": 14.67, "interband_onset_eV": null, "reflectance_percent": {"450 nm": 46, "550 nm": 45, "633 nm": 44, "650 nm": 42}, "permittivity_at_633_nm": {"ε1": 13, "ε2": 15}, "dip_in_reflectance": {"wavelength_nm": 710, "reflectance_percent": 39}, "interband_ε2": {"0.5 eV": 33, "0.75 eV": 25, "1 eV": 21, "1.25 eV": 19, "1.5 eV": 13, "2 eV": 16, "3 eV": 12, "5 eV": 16}, "colour_CIELAB": {"L*": 73, "a*": 1, "b*": 0, "C*": 1}, "sunlight_absorbed_by_an_opaque_piece_percent": 52, "daylight_through_a_10_nm_film_percent": 27, "absorption_of_a_small_sphere_in_water_um2_per_um3": {"400 to 700 nm": 12, "700 to 1350 nm": 7.0}, "mean_interband_ε2_from_800_to_2500_nm": 22}, "structure": {"cell": {"a": 6.36}, "sites": [["Hf", "4a", 0, 0, 0], ["Ni", "4c", 0.25, 0.25, 0.25], ["Rh", "4d", 0.75, 0.75, 0.75], ["Sn", "4b", 0.5, 0.5, 0.5]], "relaxed_in": "r²SCAN", "starting_structure": "a calculated one from the Open Quantum Materials Database"}, "ground_state": {"method": "r²SCAN", "program": "dft", "energy_above_hull_meV_per_atom": 90, "magnetic_order": "none"}, "notes_on_the_results": {"notes": ["The mean ε₁ first rises through zero at 0.94 eV, but with an ε₂ of 22 that is too damped to count as a plasmon. The lowest zero that is sharp, or has little loss, is the plasmon at 14.67 eV.", "Up to 8 eV, the mean ε₂ of the transitions between bands has local peaks of 19 at 2.1 eV, 17 at 4.3 eV and 10 at 6.8 eV. It is already over 1 at 0.3 eV, the lowest energy that is looked at, so no onset is given. A clear window, in which it stays under 1 just above the plasmon, is looked for only where the plasmon lies under 5 eV.", "Between 0.5 and 5 eV, a small sphere of it in water absorbs with its most prominent peak at 1.51 eV, where its cross-section for each volume is 9.1 μm² per μm³ and ε is 4.1 + 14i. By 5 eV that cross-section has risen further, to 32. The sphere's plasmon needs ε₁ near −3.5 and a small ε₂."]}, "run_times": {"this_property": ["r²SCAN single point with independent-particle optics (4 atoms, 1,024 k-points, 73 bands, k·p interpolation between the k-points): 29 s on 4 vCPUs (AMD EPYC)."]}}